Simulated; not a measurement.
{"formula": "AgBi2Se3F", "space_group": "P2_1/m", "property": "elastic stiffness", "method": {"name": "r²SCAN, from the stresses under strains of about 1% with the atoms relaxed, at 0 K", "program": "dft", "known_error": "In our tests of r²SCAN on semiconductors and insulators without moments, the bulk modulus was typically 6% from the measured one (167 crystals), and the shear modulus 4%, mostly too high (57)."}, "notes": ["The constants are the independent ones, in Voigt's notation, with x along a and y in the plane of a and b.", "The first three moduli are a polycrystal's, as Hill's means of Reuss's and Voigt's bounds, and they give the sound speeds and the Debye temperature. The hydrostatic bulk modulus is a single crystal's, in the limit of zero pressure. The minimum conductivity is Cahill's estimate of what vibrations alone would carry in the same solid fully disordered, at high temperature, and isn't the crystal's.", "An elastically stable crystal can still have unstable vibrations.", "The values leave out spin–orbit coupling.", "The remaining notes are on the crystal's structure and ground state.", "The ground state's two gaps alone don't show whether spin–orbit coupling has inverted the bands.", "r²SCAN puts Cu's and Ag's filled d levels too high, so such a compound's gap is typically 0.6 to 1.1 eV too narrow, and can close.", "With spin–orbit coupling a gap in r²SCAN is usually too narrow, unless the bands are inverted, so it needn't be nearer the real one than the gap without."], "caution": "The crystal's structure or ground state is in some doubt; see the notes after the results.", "values": {"bulk_modulus_GPa": 58.7, "shear_modulus_GPa": 15.6, "young_modulus_GPa": 43.0, "poisson_ratio": 0.38, "elastically_stable": true, "elastic_constants_GPa": {"C11": 78.3, "C12": 52.7, "C13": 48.9, "C22": 91.7, "C23": 43.9, "C33": 71.5, "C44": 14.9, "C55": 21.5, "C66": 12.7, "C15": -0.3, "C25": -5.7, "C35": 1.6, "C46": -2.9}, "density_g_per_cm3": 7.51, "hydrostatic_bulk_modulus_GPa": 58.2, "bulk_modulus_bounds_GPa": [58.2, 59.2], "shear_modulus_bounds_GPa": [15.0, 16.2], "universal_anisotropy_index": 0.44, "bulk_over_shear_modulus": 3.76, "young_moduli_along_x_y_z_GPa": [36.9, 51.6, 38.4], "linear_compressibilities_along_x_y_z_per_TPa": [4.88, 4.32, 7.98], "longitudinal_sound_speed_km_per_s": 3.25, "transverse_sound_speed_km_per_s": 1.44, "mean_sound_speed_km_per_s": 1.63, "debye_temperature_K": 166, "minimum_lattice_thermal_conductivity_W_per_m_K": 0.4}, "structure": {"cell": {"a": 6.891, "b": 4.184, "c": 12.413, "beta": 104.92}, "sites": [["Ag", "2e", -0.0389, 0.25, 0.3668], ["Bi", "2e", 0.2254, 0.25, 0.9384], ["Bi", "2e", 0.4481, 0.25, 0.3461], ["Se", "2e", 0.0752, 0.25, 0.1481], ["Se", "2e", 0.3115, 0.25, 0.7233], ["Se", "2e", 0.7596, 0.25, 0.5522], ["F", "2e", 0.609, 0.25, 1.0165]], "relaxed_in": "r²SCAN", "starting_structure": "a calculated one from the Open Quantum Materials Database"}, "ground_state": {"method": "r²SCAN", "program": "dft", "energy_above_hull_meV_per_atom": 56, "magnetic_order": "none"}, "notes_on_the_results": {"notes": ["The remaining notes are on the crystal's structure and ground state.", "The crystal's relaxation moved far from the starting structure."]}, "run_times": {"this_property": ["r²SCAN relaxation in a fixed cell for the elastic constants, 9 runs (14 atoms, 150 k-points): from 46 s (7 steps) to 1.9 min (8 steps) on 16 vCPUs, summing to 10 min.", "r²SCAN single point for the elastic constants (14 atoms, 150 k-points): 35 s on 16 vCPUs (Intel Xeon).", "Together these used 2.8 vCPU-hours."]}}